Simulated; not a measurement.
{"material": "amorphous La₀.₈Ta₀.₂O₁.₇ on Si", "family": "amorphous insulators on silicon, germanium and other cubic channels", "design": {"channel": "Si", "host": "La", "guest": "Ta", "share": 0.2, "nitrogen": 0}, "what": "one cell of amorphous La₀.₈Ta₀.₂O₁.₇", "formula": "La27Ta7O58", "method": "Quenched from the melt with the learned potential PET-MAD, which also gave the vibrations, and relaxed with its cell in r²SCAN (our DFT code). The gap with vibrations is from one snapshot, so its difference from the gap at rest is noisy. A gap is at Γ. It passes over one filled level for every 20 anions, and up to as many empty ones that are spread over fewer than ten atoms. The optical permittivity is from r²SCAN in VASP.", "check_against_measurements": {"summary": "This method failed its check, against internal photoemission from one group on 12 channels and photoemission from seven groups on silicon. Between channels, a change in the insulator's conduction edge over the channel's valence edge was 0.68 eV off (root mean square), where 0.5 was allowed and predicting no change gives 0.70. A change of insulator was 0.69 eV off for electrons, against 0.64, and 0.87 for holes, against 0.92. Without silica, both were about twice as far off as predicting no change. Against internal photoemission, the conduction edges of insulators other than silica lay 0.5 eV too low on silicon, on average, and 0.5 eV too high on germanium. Barriers for holes were 0.7 eV too high on average, and Al₂O₃'s and HfO₂'s on silicon 0.9 to 2.3 eV too high. Nine of the alloy channels weren't compared, SiGe among them. The channel's gap, which the barrier for electrons subtracts, is unchecked, as are the density, the permittivity and the bonds.", "properties": {}}, "caveats": ["By our own rule, a cell is partly crystallised if its cations' strongest Bragg peak is over half a perfect crystal's. Glassy ones have 0.15 to 0.4 of it, and some lie between.", "The hybrid's gaps of these glasses can miss those of real films by about 2 eV either way. Silica's is 9.9 eV against a measured 8.9 (Afanas'ev and Stesmans, 2000)."], "quench_ps": 14.1, "partly_crystallised": false, "density_g_cm3": 6.768, "optical_permittivity_zz": 4.297, "gap_ev": {"r2scan": 4.25, "hse06": 5.333, "dielectric_dependent_pbe0": 5.93, "dielectric_dependent_pbe0_with_vibrations": 5.563}, "cations": {"La": {"anions_around": 6.815, "median_bond_angstrom": 2.474}, "Ta": {"anions_around": 5.857, "median_bond_angstrom": 1.985}}, "largest_force_left_ev_angstrom": 0.019, "structure_from_learned_potential": {"lattice_angstrom": [[11.306, 0.0, 0.0], [0.0, 11.306, 0.0], [0.0, 0.0, 11.306]], "sites_fractional": [["O", 0.2066, 0.6339, 0.6046], ["La", 0.41, 0.2811, 0.6606], ["O", 0.141, 0.1651, 0.8004], ["O", 0.6447, 0.8738, 0.8465], ["La", 0.6334, 0.142, 0.4008], ["O", 0.889, 0.7989, 0.0843], ["O", 0.3819, 0.6034, 0.9357], ["O", 0.3894, 0.8383, 0.7601], ["La", 0.5254, 0.4842, 0.3435], ["O", 0.3571, 0.075, 0.6687], ["La", 0.8893, 0.356, 0.4858], ["La", 0.2163, 0.2858, 0.9908], ["O", 0.582, 0.3676, 0.7651], ["O", 0.0038, 0.6082, 0.9561], ["Ta", 0.7283, 0.7383, 0.774], ["La", 0.5349, 0.9665, 0.678], ["O", 0.694, 0.6313, 0.9143], ["La", 0.2645, 0.0227, 0.4777], ["O", 0.8194, 0.2134, 0.3403], ["O", 0.6399, 0.1646, 0.6102], ["O", 0.556, 0.2784, 0.2556], ["O", 0.7994, 0.3496, 0.6885], ["La", 0.2009, 0.4743, 0.453], ["O", 0.0469, 0.4486, 0.6148], ["O", 0.6163, 0.1141, 0.0723], ["La", 0.7598, 0.9534, 0.0115], ["La", 0.0265, 0.707, 0.6559], ["O", 0.7592, 0.2863, 0.9208], ["O", 0.1153, 0.9258, 0.624], ["Ta", 0.4846, 0.1391, 0.9803], ["O", 0.6965, 0.4147, 0.4399], ["La", 0.8623, 0.4737, 0.8746], ["La", 0.7302, 0.6598, 0.1384], ["O", 0.1332, 0.7607, 0.8335], ["La", 0.6463, 0.4984, 0.619], ["O", 0.9967, 0.2082, 0.6016], ["O", 0.1323, 0.1142, 0.0702], ["La", 0.1967, 0.559, 0.8599], ["O", 0.4497, 0.0462, 0.2929], ["O", 0.3354, 0.3878, 0.292], ["O", 0.1319, 0.7902, 0.094], ["O", 0.5408, 0.5563, 0.1415], ["Ta", 0.1098, 0.3035, 0.692], ["La", 0.4769, 0.7901, 0.9464], ["O", 0.2227, 0.289, 0.5653], ["O", 0.8193, 0.6093, 0.6923], ["O", 0.8082, 0.4735, 0.0932], ["O", 0.1977, 0.4794, 0.0568], ["O", 0.3954, 0.6543, 0.3576], ["La", 0.939, 0.0114, 0.581], ["O", 0.8297, 0.7086, 0.3196], ["La", 0.4006, 0.6963, 0.5825], ["La", 0.2678, 0.9829, 0.1485], ["O", 0.3908, 0.0034, 0.956], ["O", 0.8631, 0.1024, 0.1073], ["O", 0.6283, 0.6781, 0.456], ["O", 0.5702, 0.1296, 0.8324], ["O", 0.2307, 0.8832, 0.3268], ["O", 0.4385, 0.8898, 0.5061], ["La", 0.0209, 0.1702, 0.2562], ["La", 0.7517, 0.2749, 0.1405], ["O", 0.881, 0.7866, 0.834], ["O", 0.9973, 0.3085, 0.0903], ["Ta", 0.7093, 0.2266, 0.7606], ["La", 0.2215, 0.9629, 0.7966], ["La", 0.0146, 0.4925, 0.163], ["La", 0.0374, 0.8111, 0.3052], ["O", 0.4425, 0.4797, 0.5498], ["La", 0.9674, 0.1581, 0.9313], ["O", 0.1272, 0.6161, 0.3006], ["O", 0.0164, 0.0094, 0.3924], ["O", 0.2322, 0.1518, 0.3089], ["La", 0.2998, 0.6304, 0.1747], ["O", 0.9278, 0.8005, 0.5024], ["O", 0.4336, 0.2127, 0.4509], ["Ta", 0.3863, 0.2248, 0.2875], ["O", 0.6966, 0.9217, 0.3924], ["O", 0.0196, 0.9503, 0.9227], ["O", 0.3706, 0.1809, 0.115], ["O", 0.3841, 0.8087, 0.1285], ["O", 0.4288, 0.2921, 0.9345], ["La", 0.4928, 0.8448, 0.3066], ["O", 0.2552, 0.3783, 0.7775], ["O", 0.8205, 0.1015, 0.7754], ["La", 0.5322, 0.4744, 0.947], ["O", 0.0329, 0.3649, 0.8439], ["O", 0.7344, 0.8383, 0.6242], ["Ta", 0.0177, 0.7885, 0.969], ["O", 0.036, 0.377, 0.3426], ["O", 0.5761, 0.6723, 0.7154], ["Ta", 0.757, 0.7827, 0.455], ["O", 0.6288, 0.8355, 0.1074]]}, "structure_after_r2scan": {"lattice_angstrom": [[11.782, 0.075, -0.108], [0.075, 11.217, -0.411], [-0.108, -0.411, 11.054]], "sites_fractional": [["O", 0.2062, 0.6185, 0.62], ["La", 0.3826, 0.2772, 0.6775], ["O", 0.0877, 0.135, 0.7355], ["O", 0.6699, 0.8655, 0.8622], ["La", 0.6465, 0.1729, 0.4146], ["O", 0.8919, 0.7831, 0.1045], ["O", 0.4003, 0.5939, 0.9087], ["O", 0.3841, 0.8327, 0.7596], ["La", 0.5165, 0.4835, 0.338], ["O", 0.3547, 0.0766, 0.6797], ["La", 0.8699, 0.4113, 0.498], ["La", 0.237, 0.2936, 0.0166], ["O", 0.5603, 0.3529, 0.7488], ["O", 0.0212, 0.6051, 0.9658], ["Ta", 0.7302, 0.7432, 0.7521], ["La", 0.5391, 0.9635, 0.6797], ["O", 0.6849, 0.5989, 0.8469], ["La", 0.268, 0.0143, 0.4698], ["O", 0.817, 0.247, 0.3435], ["O", 0.6445, 0.1439, 0.6144], ["O", 0.5434, 0.27, 0.27], ["O", 0.7786, 0.3638, 0.692], ["La", 0.2032, 0.4656, 0.4554], ["O", 0.019, 0.4696, 0.6651], ["O", 0.6224, 0.1157, 0.0832], ["La", 0.7658, 0.95, 0.0465], ["La", 0.0338, 0.7151, 0.6468], ["O", 0.7209, 0.317, 0.9262], ["O", 0.1354, 0.904, 0.6114], ["Ta", 0.4948, 0.1336, 0.9836], ["O", 0.6652, 0.3986, 0.4563], ["La", 0.8705, 0.4864, 0.8669], ["La", 0.7441, 0.6474, 0.1723], ["O", 0.1207, 0.7736, 0.8403], ["La", 0.6131, 0.5028, 0.6328], ["O", 0.9709, 0.2429, 0.5677], ["O", 0.174, 0.0849, 0.9795], ["La", 0.2088, 0.5675, 0.8572], ["O", 0.4353, 0.0369, 0.2931], ["O", 0.3302, 0.3791, 0.2959], ["O", 0.1214, 0.8162, 0.0934], ["O", 0.6067, 0.4866, 0.1448], ["Ta", 0.0788, 0.304, 0.6939], ["La", 0.4895, 0.781, 0.9362], ["O", 0.1991, 0.3004, 0.5726], ["O", 0.7901, 0.6361, 0.5956], ["O", 0.846, 0.4729, 0.0919], ["O", 0.2122, 0.4989, 0.0618], ["O", 0.4054, 0.6634, 0.3481], ["La", 0.9566, 0.0314, 0.5954], ["O", 0.8648, 0.6782, 0.34], ["La", 0.3807, 0.7074, 0.5775], ["La", 0.2734, 0.9826, 0.1377], ["O", 0.4177, 0.9916, 0.9504], ["O", 0.8677, 0.1267, 0.1141], ["O", 0.6458, 0.675, 0.3838], ["O", 0.5841, 0.1243, 0.8375], ["O", 0.2275, 0.8713, 0.3146], ["O", 0.4414, 0.8936, 0.5046], ["La", 0.0105, 0.1925, 0.2937], ["La", 0.7392, 0.2962, 0.1439], ["O", 0.8844, 0.7199, 0.8155], ["O", 0.0614, 0.29, 0.1155], ["Ta", 0.7054, 0.2321, 0.7629], ["La", 0.2295, 0.9669, 0.7946], ["La", 0.0311, 0.4915, 0.1668], ["La", 0.0273, 0.8214, 0.3124], ["O", 0.4278, 0.4962, 0.5471], ["La", 0.9818, 0.1474, 0.942], ["O", 0.1256, 0.6281, 0.3191], ["O", 0.0283, 0.021, 0.3989], ["O", 0.2307, 0.1481, 0.2999], ["La", 0.2758, 0.6713, 0.1947], ["O", 0.9298, 0.825, 0.5081], ["O", 0.4233, 0.2101, 0.4674], ["Ta", 0.3867, 0.2144, 0.2992], ["O", 0.7151, 0.9048, 0.3922], ["O", 0.944, 0.9327, 0.9328], ["O", 0.3793, 0.1739, 0.1158], ["O", 0.3916, 0.8108, 0.1183], ["O", 0.4314, 0.2825, 0.932], ["La", 0.5173, 0.8448, 0.305], ["O", 0.2235, 0.3605, 0.8026], ["O", 0.8308, 0.1298, 0.7768], ["La", 0.5444, 0.4572, 0.943], ["O", 0.0056, 0.3337, 0.8547], ["O", 0.7395, 0.8609, 0.63], ["Ta", 0.007, 0.7815, 0.9734], ["O", 0.0267, 0.3992, 0.3633], ["O", 0.5742, 0.7131, 0.6806], ["Ta", 0.7705, 0.7656, 0.4649], ["O", 0.6357, 0.808, 0.1142]]}, "run_times": ["r²SCAN and HSE06 on the channel's crystal in our DFT code (8 atoms): 26 s on 16 vCPUs (Intel Xeon).", "melt, quench and vibrations of the glass with PET-MAD, 6 runs (92 atoms): 777 to 932 s each on 4 vCPUs (Intel Xeon).", "r²SCAN relaxation of the glass in our DFT code, 6 runs (92 atoms): 192 to 1,017 s each on 16 vCPUs (AMD EPYC, Intel Xeon).", "levels of the glass in our DFT code, once with HSE06 and twice with dielectric-dependent PBE0, 6 runs (92 atoms): 218 to 322 s each on 16 vCPUs (AMD EPYC).", "melt and quench of the insulator on the channel with PET-MAD, 10 runs (212 atoms): 1,022 to 1,381 s each on 16 vCPUs (AMD EPYC).", "r²SCAN relaxation of the stack in our DFT code, 10 runs (212 atoms): 130 to 277 s each on 16 vCPUs (AMD EPYC, Intel Xeon)."]}